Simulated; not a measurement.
{"formula": "Ti2Mo4Sn3C3", "space_group": "C2/c", "property": "Bader charges", "method": {"name": "r²SCAN, with Bader's analysis of the density", "program": "our DFT code", "known_error": "In our tests on over 100 crystals, our DFT code's and VASP's mean charges of an element differed by 0.01 e in the median, and by about 0.3 e at most, in perchlorates, where our DFT code's match a calculation with all the electrons."}, "notes": ["A Bader charge is not an oxidation state: in a salt it's usually smaller, and in an alloy it also counts how the atoms share the space.", "Our own script averages the atoms' charges, and gives any maximum of the density on a bond between two like atoms of a non-metal or metalloid to those atoms.", "Electrons between the atoms, as in an electride, count as an atom's unless the density has a maximum there.", "The values leave out spin–orbit coupling.", "The remaining notes are on the crystal's structure and ground state.", "r²SCAN puts grey tin, the reference for Sn, about 0.1 eV per atom too far below white tin, the metal (against the real difference in Mehl et al., arXiv:2010.07168). So a metal's formation energy can be about 0.1 eV too high for each Sn atom, as our fit to measured intermetallics also finds, with a wide scatter. That changes its energy above the hull only where elemental Sn is a competing phase."], "values": {"mean_charges_e": {"Ti": 1.5, "Mo": 0.84, "Sn": -0.47, "C": -1.66}, "mean_basin_volumes_Å3": {"Ti": 9.6, "Mo": 14.3, "Sn": 22.8, "C": 10.8}}, "structure": {"cell": {"a": 9.549, "b": 5.531, "c": 13.791, "beta": 103.32}, "sites": [["Ti", "8f", 0.0571, 0.0842, 0.9156], ["Mo", "8f", 0.1098, 0.4183, 0.0783], ["Mo", "8f", 0.2234, 0.4152, 0.4217], ["Sn", "4e", 0, 0.5716, 0.25], ["Sn", "8f", 0.1724, 0.0892, 0.249], ["C", "4c", 0.25, 0.25, 0], ["C", "8f", 0.0806, 0.2436, 0.4998]], "relaxed_in": "r²SCAN", "starting_structure": "a calculated one from the Open Quantum Materials Database"}, "ground_state": {"method": "r²SCAN", "program": "our DFT code", "energy_above_hull_meV_per_atom": 101, "magnetic_order": "none"}, "run_times": {"this_property": ["Our DFT code, r²SCAN single point with Bader charges (24 atoms, 300 k-points): 80 s on 16 vCPUs (Intel Xeon)."]}}